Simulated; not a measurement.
{"formula": "Pd8PTe2", "space_group": "C2/m", "property": "electric field gradients and quadrupole couplings", "method": {"name": "r²SCAN", "program": "dft", "known_error": "In our tests on 74 crystals, 83 quadrupole couplings of various elements lay typically 10% from the measured ones, and within 25% four times in five, though small ones can be far off."}, "notes": ["The gradients are for atoms at rest. Vzz is the tensor's principal value of largest size. A site's number counts its element's sites in the structure's order.", "Spin–orbit coupling is left out, which can move the gradients at and beside Te. In our tests it moved some heavy elements' by next to nothing, and Bi's in Bi₂Se₃ by over half."], "caution": "Some of these results are doubtful; see the notes after them.", "values": {"sites": {"Pd1": {"Vzz_1e21_V_per_m2": null}, "Pd2": {"Vzz_1e21_V_per_m2": null}, "Pd3": {"Vzz_1e21_V_per_m2": null}, "Pd4": {"Vzz_1e21_V_per_m2": null}, "P": {"Vzz_1e21_V_per_m2": 4.37, "asymmetry": 0.24, "Vzz_axis": "along b"}, "Te": {"Vzz_1e21_V_per_m2": -2.54, "asymmetry": 0.72}}}, "structure": {"cell": {"a": 14.72, "b": 4.441, "c": 5.969, "beta": 111.26}, "sites": [["Pd", "4i", 0.1026, 0, 0.3996], ["Pd", "4i", 0.1417, 0, 0.9192], ["Pd", "4i", 0.3051, 0, 0.7499], ["Pd", "4i", 0.4861, 0, 0.2134], ["P", "2a", 0, 0, 0], ["Te", "4i", 0.323, 0, 0.3172]], "relaxed_in": "r²SCAN", "starting_structure": "a calculated one from the Alexandria database"}, "ground_state": {"method": "r²SCAN", "program": "dft", "energy_above_hull_meV_per_atom": 69, "magnetic_order": "none"}, "notes_on_the_results": {"notes": ["In 10²¹ V/m², Vzz comes out as +4.88 (asymmetry 0.08) at Pd1, +4.83 (asymmetry 0.09) at Pd2, +1.33 (asymmetry 0.60) at Pd3 and +2.69 (asymmetry 0.14) at Pd4. That isn't given as a value, since it's what is left of large parts that cancel, on which our codes have disagreed.", "By Löwdin's projections, P's p orbital along the axis of Vzz holds 1.13 electrons, and the two across it 1.18 each on average. These counts move charge from anions to cations, so they compare only between sites with like neighbours, and to about 0.03 electron. In our tests an imbalance of under 0.2 electron followed the gradient poorly.", "At Te, a coarser mesh of k-points may change the gradient by up to a quarter, or by 0.04 × 10²¹ V/m² where it is small."]}, "run_times": {"this_property": ["r²SCAN single point with electric field gradients, 2 runs (11 atoms): 17 s (1,125 k-points) and 19 s (540 k-points) on 16 vCPUs (AMD EPYC).", "r²SCAN single point (11 atoms, 540 k-points): 26 s on 16 vCPUs (AMD EPYC).", "Together these used 17 vCPU-minutes."]}}